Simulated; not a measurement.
{"material": "amorphous SiO₂/largely crystalline HfO₂ with an oxide layer of Ge, at 3.6×10¹⁴ cations/cm²", "family": "thinner and thicker dipole layers between amorphous silica and largely crystalline hafnia", "design": {"dopant": "Ge", "codopant": null, "share": 50, "cations": 4}, "added_cations_1e14_per_cm2": {"Ge": 3.63}, "method": "Learned potentials made this structure. NEP89 quenched the two films, and PET-MAD relaxed them, and then, with every mass set to 25 u, melted the middle of the stack at 5000 K, held it at 3200 K for 4.5 ps, cooled it to 1400 K in 9 ps and then to 100 K, and relaxed it. r²SCAN at 500 eV (PAW, Γ point, dipole correction) then relaxed it for up to 12 steps, towards 0.12 eV/Å. Atoms tagged 0 stayed where the potentials put them, and those tagged 2 moved as one body. The undoped stacks' and crystalline oxides' values were calculated beforehand in the DFT code, with the same PAW files. A threshold shift is the vacuum step of a blank, which is the same stack with a layer of HfO₂, less this stack's. The blank's layer has as many cations as this one. What HSE06 adds to the blank is taken from a blank with eight. No cell was tested for whether bonds still join the silica to the hafnia.", "check_against_measurements": "At this dose the method failed its check. With La, Al and Y, mean shifts from the blank were 0.165 V off, where predicting no shift gives 0.166, though the three came out in the measured order. From the stack with no layer, which wasn't the check's zero, they were 0.05 V off. The measured values were interpolated or scaled from other doses, and the other elements and quantities are unchecked at this one. No measured shift was compared for Ge.", "limits": "There is no silicon channel, gate metal or fixed charge, and the layer was put at the interface by hand. The potentials have no explicit long-range electrostatics. PET-MAD's energies favour large dipoles more than r²SCAN's do, so it probably exaggerates differences between layers. The slab's free faces can set its gap. The melt's height is fixed by an assumed volume for each oxide, which the added thickness mostly repeats.", "note": "This is one small glass. Its step scatters from glass to glass by 0.6 to 1.2 V, depending on the layer, so only the mean of many is a prediction. A state's shares are as the DFT code divides it among the atoms, and another division would give other shares.", "zero_of_the_shifts": "The blank only adds HfO₂ to HfO₂, which should shift nothing, yet its vacuum step lies 0.21 ± 0.05 V from that of the stack with no layer, for an unknown cause. So the zero of these shifts is unsure by about that much, and those from the blank were mostly more negative than the measured ones.", "threshold_shift_of_all_cells_V": {"mean": 0.013, "standard_error": 0.075, "cells": 125, "mean_from_the_stack_with_no_layer": 0.232}, "r2SCAN": {"vacuum_step_hafnia_less_silica_eV": -1.285, "slab_gap_eV": 4.134, "highest_filled_state_shares": {"O": 0.93, "Si": 0.07, "Hf": 0.0, "Ge": 0.0}, "lowest_empty_state_shares": {"O": 0.52, "Si": 0.02, "Hf": 0.4, "Ge": 0.07}, "threshold_shift_V": 0.202, "largest_force_left_eV_per_angstrom": 0.1, "dopants": {"Ge": {"effective_coordination_number": 3.97, "oxygen_bond_angstrom": 1.738, "share_of_its_oxygens_on_Si": 0.43, "share_of_its_oxygens_on_Hf": 0.43}}, "Si_O_Si_bridges": 41, "oxygens_on_one_Si": 13, "O_O_bonds": 0}, "structure_from_the_learned_potentials": {"cell_angstrom": [10.5, 10.5, 28.0], "elements": "O O Si Si Si Si O Si O O O Si O O O O O O O O Si Si Si Si O O O O O O O Si O O O O O O Si O Si O O O Si Si Si Si O O Si Si Si O O O Si O O O O O O Si Si Si O O O O O O Hf O O O Hf O Hf O O Hf Hf O Hf O O O O Hf O Hf Hf O O O O O O O O O O O O O O O O Hf O O Hf Hf O Hf O O O O Hf Hf Hf O Hf Hf Hf Hf O O O O O O Hf O O O O Hf Hf O O Hf Ge O O Ge O O Ge O O O O Ge", "tags": "010000111110011101010010010000100010011011011011111011111011000100110000112111222221222122211122112221212111111212222112121212211211222112112121111111111111", "positions_angstrom": [[1.488, 1.186, 6.994], [3.688, 1.558, 9.816], [5.208, 3.607, 6.338], [2.001, 6.512, 8.559], [0.108, 1.765, 7.688], [2.524, 10.424, 6.768], [10.24, 3.485, 11.349], [10.264, 10.076, 12.5], [3.606, 3.575, 11.536], [3.965, 9.028, 13.261], [8.845, 9.466, 12.905], [10.142, 4.735, 7.988], [2.964, 9.984, 8.286], [0.668, 8.832, 11.885], [4.518, 9.652, 10.409], [0.501, 0.295, 13.779], [0.076, 7.246, 5.194], [2.174, 5.68, 19.13], [6.92, 10.474, 6.206], [0.786, 0.679, 16.728], [5.449, 0.636, 6.54], [6.545, 5.991, 6.479], [4.204, 5.064, 11.464], [3.738, 6.014, 6.203], [5.057, 3.62, 7.954], [6.544, 3.894, 10.156], [7.717, 6.801, 5.723], [5.443, 2.107, 5.861], [2.614, 6.814, 5.37], [1.752, 9.341, 5.836], [1.915, 7.34, 9.959], [5.653, 4.68, 9.017], [9.348, 0.839, 7.179], [1.266, 7.563, 7.562], [9.89, 8.309, 9.708], [9.539, 5.99, 7.167], [3.376, 6.123, 7.788], [4.436, 8.806, 15.973], [9.582, 4.902, 10.88], [9.103, 8.836, 6.309], [7.457, 9.997, 13.554], [0.242, 1.826, 9.28], [10.342, 3.314, 7.208], [9.909, 0.762, 11.45], [6.9, 4.285, 11.73], [9.23, 7.217, 6.123], [3.279, 2.037, 11.308], [0.592, 10.29, 15.313], [4.477, 5.398, 9.906], [9.214, 4.644, 9.311], [0.249, 2.024, 10.882], [4.172, 0.146, 9.165], [3.429, 8.653, 14.726], [8.235, 5.19, 11.695], [10.491, 6.209, 11.197], [9.802, 9.406, 15.623], [0.513, 7.67, 10.737], [7.96, 9.428, 8.403], [1.707, 1.817, 11.496], [7.279, 7.856, 10.577], [6.523, 4.466, 5.912], [3.907, 4.44, 5.775], [3.986, 0.092, 6.02], [8.291, 8.504, 9.658], [1.427, 7.761, 5.946], [8.323, 10.082, 6.977], [5.615, 5.139, 12.242], [3.127, 6.059, 12.156], [5.176, 6.732, 6.012], [1.083, 5.178, 8.599], [6.45, 5.825, 8.13], [5.37, 0.556, 8.159], [7.496, 1.686, 18.602], [9.326, 5.435, 19.078], [7.549, 4.158, 20.984], [3.132, 8.036, 18.283], [7.482, 2.745, 14.75], [3.418, 4.425, 14.479], [7.55, 7.939, 22.362], [0.554, 6.692, 20.781], [4.049, 4.164, 20.993], [5.8, 5.275, 21.267], [4.047, 7.942, 22.368], [7.637, 5.685, 16.98], [5.8, 0.031, 21.275], [0.549, 4.163, 20.993], [9.299, 1.393, 22.755], [5.796, 0.227, 19.178], [2.298, 1.398, 22.763], [4.049, 2.694, 22.386], [5.799, 1.395, 22.753], [0.464, 6.738, 18.627], [7.379, 6.811, 18.666], [4.215, 5.256, 17.018], [2.299, 9.09, 22.799], [2.299, 3.843, 22.806], [9.237, 3.995, 15.196], [0.675, 8.545, 17.705], [9.296, 3.838, 22.804], [0.552, 9.417, 20.983], [4.042, 1.445, 20.8], [5.88, 5.492, 19.234], [2.298, 6.648, 22.746], [5.787, 6.018, 14.845], [7.548, 1.44, 20.798], [9.525, 2.802, 18.658], [4.095, 0.422, 17.297], [5.803, 2.745, 18.64], [0.101, 5.636, 16.734], [7.318, 7.114, 15.277], [7.482, 8.233, 16.981], [4.037, 6.693, 20.782], [9.198, 9.395, 17.554], [0.551, 7.94, 22.368], [5.801, 9.086, 22.794], [2.299, 0.036, 21.28], [7.549, 9.413, 20.976], [9.135, 7.891, 18.882], [2.124, 9.579, 15.33], [4.048, 9.417, 20.983], [2.468, 9.596, 17.479], [0.549, 2.693, 22.387], [5.749, 9.565, 17.45], [9.3, 6.643, 22.735], [0.685, 1.656, 18.69], [9.299, 5.274, 21.267], [2.299, 5.28, 21.272], [4.093, 6.351, 18.643], [7.668, 0.838, 14.438], [5.802, 3.84, 22.805], [5.684, 3.223, 15.331], [9.424, 0.262, 19.061], [5.797, 6.646, 22.733], [0.551, 1.445, 20.8], [7.549, 2.691, 22.383], [2.326, 2.72, 18.517], [5.658, 7.928, 18.599], [9.298, 9.084, 22.793], [0.9, 5.291, 13.781], [9.031, 4.274, 17.339], [9.301, 0.03, 21.276], [2.176, 0.189, 19.152], [7.548, 6.687, 20.779], [4.113, 1.81, 18.756], [4.825, 4.713, 15.498], [6.445, 10.299, 12.322], [2.729, 7.201, 14.723], [2.575, 5.753, 13.781], [7.825, 2.741, 16.853], [7.472, 0.156, 17.289], [10.175, 5.495, 14.963], [4.026, 1.13, 12.414], [7.21, 3.136, 12.804], [9.062, 6.703, 14.492], [6.832, 8.807, 14.425], [4.758, 10.081, 12.099]]}, "structure_after_r2SCAN": {"cell_angstrom": [10.5, 10.5, 28.0], "elements": "O O Si Si Si Si O Si O O O Si O O O O O O O O Si Si Si Si O O O O O O O Si O O O O O O Si O Si O O O Si Si Si Si O O Si Si Si O O O Si O O O O O O Si Si Si O O O O O O Hf O O O Hf O Hf O O Hf Hf O Hf O O O O Hf O Hf Hf O O O O O O O O O O O O O O O O Hf O O Hf Hf O Hf O O O O Hf Hf Hf O Hf Hf Hf Hf O O O O O O Hf O O O O Hf Hf O O Hf Ge O O Ge O O Ge O O O O Ge", "tags": "010000111110011101010010010000100010011011011011111011111011000100110000112111222221222122211122112221212111111212222112121212211211222112112121111111111111", "positions_angstrom": [[1.488, 1.186, 6.994], [3.694, 1.53, 9.838], [5.208, 3.607, 6.338], [2.001, 6.512, 8.559], [0.108, 1.765, 7.688], [2.524, 10.424, 6.768], [10.239, 3.392, 11.326], [10.226, 9.928, 12.482], [3.676, 3.442, 11.566], [3.855, 8.777, 13.175], [8.82, 9.218, 12.758], [10.142, 4.735, 7.988], [2.964, 9.984, 8.286], [0.69, 8.742, 11.868], [4.492, 9.586, 10.358], [0.397, 0.054, 13.841], [0.076, 7.246, 5.194], [2.176, 5.145, 19.082], [6.92, 10.474, 6.206], [0.719, 0.185, 16.744], [5.449, 0.636, 6.54], [6.545, 5.991, 6.479], [4.22, 4.95, 11.456], [3.738, 6.014, 6.203], [5.057, 3.62, 7.954], [6.545, 3.85, 10.13], [7.717, 6.801, 5.723], [5.443, 2.107, 5.861], [2.614, 6.814, 5.37], [1.752, 9.341, 5.836], [1.908, 7.298, 9.972], [5.653, 4.68, 9.017], [9.348, 0.839, 7.179], [1.266, 7.563, 7.562], [9.855, 8.214, 9.715], [9.539, 5.99, 7.167], [3.376, 6.123, 7.788], [4.444, 8.364, 15.837], [9.579, 4.816, 10.888], [9.103, 8.836, 6.309], [7.427, 9.61, 13.489], [0.233, 1.754, 9.285], [10.342, 3.314, 7.208], [9.908, 0.673, 11.489], [6.894, 4.153, 11.726], [9.23, 7.217, 6.123], [3.287, 1.922, 11.35], [0.545, 9.874, 15.298], [4.464, 5.35, 9.914], [9.217, 4.621, 9.31], [0.25, 1.925, 10.89], [4.172, 0.146, 9.165], [3.385, 8.299, 14.633], [8.241, 5.043, 11.734], [10.489, 6.123, 11.214], [9.814, 8.899, 15.572], [0.493, 7.584, 10.734], [7.96, 9.428, 8.403], [1.707, 1.73, 11.515], [7.221, 7.715, 10.453], [6.523, 4.466, 5.912], [3.907, 4.44, 5.775], [3.986, 0.092, 6.02], [8.26, 8.43, 9.616], [1.427, 7.761, 5.946], [8.323, 10.082, 6.977], [5.631, 5.046, 12.23], [3.083, 5.871, 12.144], [5.176, 6.732, 6.012], [1.083, 5.178, 8.599], [6.45, 5.825, 8.13], [5.37, 0.556, 8.159], [7.489, 1.11, 18.544], [9.319, 4.822, 19.03], [7.538, 3.527, 20.943], [3.237, 7.54, 18.182], [7.424, 2.345, 14.678], [3.41, 4.071, 14.375], [7.539, 7.308, 22.322], [0.543, 6.061, 20.74], [4.038, 3.533, 20.952], [5.789, 4.644, 21.226], [4.036, 7.311, 22.328], [7.67, 5.139, 16.905], [5.789, -0.6, 21.234], [0.538, 3.532, 20.952], [9.288, 0.762, 22.714], [5.78, -0.382, 19.141], [2.287, 0.767, 22.722], [4.038, 2.063, 22.346], [5.788, 0.764, 22.712], [0.442, 6.133, 18.583], [7.377, 6.208, 18.618], [4.167, 4.751, 16.956], [2.288, 8.459, 22.759], [2.288, 3.212, 22.765], [9.252, 3.456, 15.132], [0.684, 7.938, 17.663], [9.285, 3.207, 22.764], [0.541, 8.786, 20.942], [4.031, 0.814, 20.759], [5.871, 4.901, 19.182], [2.287, 6.017, 22.705], [5.81, 5.548, 14.855], [7.537, 0.809, 20.757], [9.475, 2.198, 18.603], [4.073, -0.129, 17.274], [5.792, 2.142, 18.627], [0.122, 5.04, 16.691], [7.342, 6.657, 15.213], [7.486, 7.679, 16.945], [4.026, 6.062, 20.742], [9.2, 8.815, 17.513], [0.54, 7.309, 22.327], [5.79, 8.455, 22.754], [2.288, -0.595, 21.24], [7.538, 8.782, 20.936], [9.133, 7.297, 18.833], [2.091, 9.206, 15.269], [4.036, 8.786, 20.942], [2.436, 9.048, 17.428], [0.538, 2.062, 22.346], [5.723, 8.998, 17.413], [9.289, 6.012, 22.694], [0.665, 1.095, 18.687], [9.288, 4.643, 21.226], [2.288, 4.649, 21.231], [4.095, 5.806, 18.606], [7.644, 0.451, 14.374], [5.791, 3.209, 22.765], [5.608, 2.741, 15.266], [9.41, -0.347, 19.029], [5.786, 6.015, 22.692], [0.54, 0.814, 20.759], [7.538, 2.06, 22.342], [2.309, 2.149, 18.537], [5.68, 7.333, 18.544], [9.287, 8.452, 22.752], [0.899, 4.83, 13.723], [9.013, 3.701, 17.275], [9.29, -0.601, 21.235], [2.152, -0.403, 19.113], [7.536, 6.056, 20.738], [4.093, 1.223, 18.736], [4.795, 4.258, 15.434], [6.364, 9.968, 12.326], [2.652, 6.858, 14.66], [2.538, 5.404, 13.727], [7.77, 2.217, 16.779], [7.452, -0.41, 17.236], [10.188, 4.96, 14.929], [4.008, 0.949, 12.422], [7.158, 2.952, 12.768], [9.087, 6.187, 14.486], [6.906, 8.358, 14.338], [4.678, 9.875, 12.075]]}, "run_times": ["melt and quench of 2 cells with the learned potential PET-MAD, 64 runs (156 atoms): 2,518 to 5,607 s each on 4 vCPUs (AMD EPYC, Intel Xeon).", "r²SCAN relaxation, 128 runs (156 atoms): 89 to 1,239 s each on 16 vCPUs (AMD EPYC, Intel Xeon).", "HSE06 single point, 3 runs (156 atoms): 444 to 1,556 s each on 16 vCPUs (AMD EPYC, Intel Xeon)."]}